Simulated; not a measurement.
{"step": "Pt(CH3)2(CO)2* → Pt(CH3)(CO)2* + CH3*", "covered_by": "I*, 9 in the cell, or 5.7 a nm²", "face": "PtSi(011)", "about": "Part of a network of reactions for the thermal atomic layer deposition of PtSi on itself. The slab was cut from the crystal at rev-vdW-DF2's lattice (a = 5.657, b = 3.626, c = 5.967 Å), and is 8.2 Å thick, with its lowest 50% of atoms held and Si outermost. In rev-vdW-DF2 it had the lowest surface energy of 37 endings of 9 low-index faces that aren't polar, each in its smallest cell, at chemical potentials midway between those of the film's equilibria with its two neighbouring solids. In rev-vdW-DF2's tests of this slab with Cl, CO and an adatom, a finer k-mesh than the energies' moved an energy of adsorption by up to 0.02 eV (1.4%), and more held layers by 0.11 eV (9.7%), where the percentages are of those energies' mean size.", "method": "Plane-wave PAW DFT in our DFT code. rev-vdW-DF2 made the structures and vibrations, from starts that learned potentials proposed, and r²SCAN+rVV10, optB88-vdW and RPBE are single points on those structures. optB88-vdW is close kin to rev-vdW-DF2, so their agreement shows little. RPBE has no dispersion, so it binds large fragments too weakly, to the slab and to each other. A star marks what is adsorbed. Energies are electronic, with no zero-point energy unless they say so. PET-MAD ran with D3 dispersion. The slab is Pt48Si48, with its lowest 48 atoms held, in a cell of 1.58 nm² by 27.5 Å, with a dipole correction. Its k-mesh is 2×2 shifted for structures and 2×2 shifted for energies, which are extrapolated from a Gaussian smearing of 0.2 eV. Each energy had a search for lower electronic states. rev-vdW-DF2's also tested for a magnet, and the other methods have spin only where it found one. In a bond or a structure the slab's atoms are marked (s) and the layer's (l), and z is from the slab's highest atom under the layer alone. Atoms count as bonded within 1.22 times the sum of their covalent radii plus 0.1 Å, and hollows of different stacking aren't told apart. Wavenumbers are with the slab held still, so by the reduced mass the stretch of a bond to one of its atoms is too low, by up to about half where that atom is much the lighter. The layer is held still too, so the stretch of a heavy atom's bond to one of its light atoms can be several times too low. The layer's copies are spectators, and whatever the equation names is added to them. Every structure has that same count, which stay whole on the slab but are arranged anew, and its energy is taken against the layer alone, as its own search arranged it, which needn't be the lowest way. What is added can squeeze the spectators into the rest of a small cell, which can cost more than on a wide face at this coverage. Only a metal atom that is added, bare or in a complex, may bond to spectators, and not if one of its ligands is their like. Any other bond to one counts as another species, and so as another step. Whether such a layer would form, or last at a process's temperature, isn't tested here. Each reactant and product is at its lowest found, in a cell of its own with the whole layer. But Pt(CH3)2(CO)2* was sought by landing the free molecule, so a lower form may lie behind a barrier. A path may pass through such a form, and the values still count from the given one.", "the_layer_alone_in_rev-vdW-DF2": {"copies_by_their_bonds": {"I to 1 Si": 8, "I to 2 Pt and 1 Si": 1}, "it_rebuilds_the_face": "It moves atoms of the slab by up to about 0.9 Å."}, "search": "The learned potential PET-MAD began 18 scans and 40 guesses with the bonds half made, tried tops in 112 further arrangements of the spectators, and refined the lowest. DFT tried 3 of its lowest paths, and a lower one may exist. Moves between sites, of the spectators too, are taken to be faster than the step.", "known_errors": ["Against 15 barriers of small molecules on Ru, Rh, Ir and NiAl, derived from measurements (three are those of functionals that match molecular beams, one of them RPBE), the mean absolute error was 0.41 eV (46% of the mean size) in rev-vdW-DF2, 0.50 (55%) in r²SCAN+rVV10, 0.35 (39%) in optB88-vdW and 0.16 (18%) in RPBE. On average rev-vdW-DF2 put the 7 from the gas 0.56 eV (77%) too low, the 5 splittings on the surface 0.29 eV (31%) too low and the 3 recombinations 0.28 eV (22%) too high. In rev-vdW-DF2, 29 differences between them of over 0.2 eV (0.87 on average) were 58% off, and 86% had the right sign. So rev-vdW-DF2 missed our pass mark (0.2 eV and 25%, with differences under 50% off and 85% right in sign). RPBE met it. Trends between faces are barely tested. No measured case had a halogen, a precursor or a large ligand, or was on Mo or a silicide.", "In all 26 whole reactions that were checked against tabulated enthalpies (of metal halides, carbonyls and RuO₄), all four methods put the way from the gaseous precursor to the film too far uphill, by a mean 1.6 to 1.9 eV a molecule (47% to 57% of the mean size). Their spread doesn't show this error, and how it's shared among the steps is unknown.", "That check is of clean faces. Among spectators only two values were checked, water's binding among O on Ru and CO's barrier to burning among O on Rh (with 0.44 of a layer, against the measured 0.5), and the mean absolute error was 0.18 eV (20% of the mean size) in rev-vdW-DF2, 0.33 (37%) in r²SCAN+rVV10, 0.18 (21%) in optB88-vdW and 0.27 (30%) in RPBE. These are too few for a pass.", "A lower arrangement may exist. A fragment that is no step's reactant has seldom had such a start.", "Of 161 random states and tops on covered faces, a search twice as long from another seed found one lower by over 0.1 eV for 29 (18%), by 1.12 eV at most, and only a higher one for 25. It found one for 1 of the 2 that had none.", "In 14 random cases with no spin in the narrower cells, VASP's r²SCAN+rVV10 gave the saddles' heights over their two ends within 0.008 eV of this program's on average (1.0% of their mean size), and 0.04 eV at worst."], "outcome": "The top is a saddle that was converged on DFT's forces, with a negative curvature along its mode. DFT relaxations from its two sides gave the structures before and after it. Those could stop at 0.05 eV/Å, so either may be a shelf and no true minimum.", "top_above_the_reactants_eV": {"covered": {"rev-vdW-DF2": 1.72, "r²SCAN+rVV10": 1.8, "optB88-vdW": 1.8, "RPBE": 3.41, "range": "1.69 eV, 77% of their mean size (0.08 eV without RPBE)"}, "clean": {"rev-vdW-DF2": 0.29, "r²SCAN+rVV10": 0.26, "optB88-vdW": 0.35, "RPBE": 0.44}}, "top_above_the_free_molecule_eV": {"covered": {"rev-vdW-DF2": 1.3, "r²SCAN+rVV10": 1.27, "optB88-vdW": 1.21, "RPBE": 3.7, "range": "2.49 eV, 133% of their mean size (0.09 eV without RPBE)", "signs": "agree"}, "clean": {"rev-vdW-DF2": -1.05, "r²SCAN+rVV10": -1.38, "optB88-vdW": -1.09, "RPBE": 0.24}}, "rise_of_the_top_from_the_clean_face_eV": {"rev-vdW-DF2": 2.35, "r²SCAN+rVV10": 2.66, "optB88-vdW": 2.29, "RPBE": 3.45, "range": "1.16 eV, 43% of their mean size (0.37 eV without RPBE)", "signs": "agree"}, "entrance": {"about": "A rough estimate of what it costs to get through the layer. PET-MAD pressed the molecule through the layer onto the slab and lifted it off in several ways, and DFT relaxed only the highest point of the lowest one or two, with the height of its centre held and springs that keep its bonds from stretching far, which can raise it. A point whose layer then moved by over 0.8 Å is passed over, so the easiest way in may be lower. It lay 3.8 Å from the slab. That is no saddle, it includes any rearranging of the layer, and the factor has no entropy. The layer moved by up to 0.3 Å in that relaxation, so a point further in may lie higher.", "above_the_free_molecule_eV": {"rev-vdW-DF2": 0.92, "r²SCAN+rVV10": 0.99, "optB88-vdW": 0.77, "RPBE": 2.2, "range": "1.43 eV, 117% of their mean size (0.22 eV without RPBE)", "signs": "agree"}, "°C": [200, 300, 400], "log10_Boltzmann_factor": {"rev-vdW-DF2": [-9.8, -8.1, -6.9], "r²SCAN+rVV10": [-10.6, -8.7, -7.4], "optB88-vdW": [-8.2, -6.8, -5.7], "RPBE": [-23.5, -19.4, -16.5], "range": [15.3, 12.6, 10.8], "range_without_RPBE": [2.4, 1.9, 1.7]}}, "rates": {"about": "By transition-state theory, at kT/h over the highest in free energy of the top and the two sides, with no tunnelling, diffusion or count of equivalent paths. Where two fragments meet, a constant is per site, and is to be multiplied by both coverages. The adsorbate's atoms vibrate harmonically on a rigid slab, with imaginary modes and those under 50 cm⁻¹ raised to that, which understates the entropy of what is loosely bound. They leave out the layer's own vibrations and the entropy of its arrangements. The products apart have no energy here, so no rise to them is counted.", "°C": [200, 300, 400], "forward": {"rev-vdW-DF2_zero_point_change_to_the_top_eV": -0.04, "rev-vdW-DF2_prefactor_over_the_top_at_300_°C_per_s": "2.1e+11", "log10_rate_constant_per_s": {"rev-vdW-DF2": [-6.6, -3.5, -1.3], "r²SCAN+rVV10": [-7.5, -4.2, -1.9], "optB88-vdW": [-7.5, -4.2, -1.8], "RPBE": [-24.6, -18.3, -13.9], "range": [18.0, 14.8, 12.6], "range_without_RPBE": [0.9, 0.7, 0.6]}}, "from_the_gas": {"about": "Of an ideal gas that is trapped at every collision, and then either leaves or takes this step, on 15 sites a nm². It assumes a free way to where the path begins, which may be a ready hole in the layer, so the real chance may be orders of magnitude lower, as by the entrance's factor.", "collisions_per_site_and_s_at_10_Pa": [4800.0, 4400.0, 4000.0], "log10_chance_per_collision_if_the_way_in_is_free": {"rev-vdW-DF2": [-19.9, -17.3, -15.5], "r²SCAN+rVV10": [-19.7, -17.1, -15.3], "optB88-vdW": [-18.9, -16.5, -14.8], "RPBE": [-45.4, -38.4, -33.5], "range": [26.5, 21.9, 18.7], "range_without_RPBE": [1.0, 0.8, 0.7]}}}, "in_rev-vdW-DF2": {"apart": {"Pt(CH3)2(CO)2*": "it lies clear of the slab"}, "along_the_path": {"before": {"eV_against_the_top_on_the_structures_mesh": -0.09, "parting_Pt1–C6_Å": 2.18, "bonded": "Pt to 1 Si"}, "top": {"eV_against_the_top_on_the_structures_mesh": 0.0, "parting_Pt1–C6_Å": 2.33, "bonded": "Pt to 1 Si"}, "after": {"eV_against_the_top_on_the_structures_mesh": -0.52, "parting_Pt1–C6_Å": 3.12, "bonded": "Pt to 1 Si; C to 1 Pt"}}, "at_the_top": {"bonds_to_the_slab_Å": {"Pt1–Si(s)": [2.48]}, "own_bonds_Å": {"Pt1–C2": 2.18, "Pt1–C6": 2.33, "Pt1–C10": 1.92, "C10–O11": 1.15, "Pt1–C12": 1.89, "C12–O13": 1.15}, "bader_charge_e": -0.19, "bader_charges_e": {"Pt1": 0.23, "C2": -0.13, "C6": -0.21, "C10": 0.98, "O11": -1.12, "C12": 0.98, "O13": -1.11}, "work_function_eV": {"the_layer_alone": 4.97, "with_it": 4.94}, "wavenumbers_cm-1": "173i 40 57 60 71 87 102 131 139 146 173 185 217 279 328 400 420 436 444 478 541 729 781 807 819 880 1175 1276 1359 1417 1419 1980 2008 2924 2964 3066 3069 3101 3151", "to_the_nearest_spectators_Å": ["H9–I(l) 3.02", "O11–I(l) 3.34", "O13–I(l) 3.44"], "structure_Å": "Pt1 0.00 0.00 2.01; C2 0.87 -0.67 3.90; H3 1.61 0.07 4.22; H4 1.35 -1.64 3.73; H5 0.08 -0.76 4.65; C6 2.14 -0.40 1.19; H7 1.99 0.41 0.47; H8 1.96 -1.44 0.92; H9 2.92 -0.23 1.94; C10 -0.74 -1.77 2.00; O11 -1.12 -2.83 2.25; C12 -0.12 1.67 2.89; O13 -0.19 2.56 3.63; Si(s) -0.67 0.76 -0.25; I(l) 5.53 1.26 2.14; I(l) 1.71 -4.59 2.05; I(l) -0.66 5.37 1.71"}}, "notes": ["Pt(CH3)2(CO)2* is bound differently on the clean face (Pt to 1 Si; C to 1 Si), so the two faces' values are of unlike states.", "In RPBE the reactant lies above the free molecule at this structure, so barriers and rates from that state mean little there."], "doubts": ["Some of these results are doubtful; see the notes after them."], "notes_on_the_results": {"doubts": ["Pt(CH3)2(CO)2*, with the layer, moves an atom of the slab by about 0.85 Å, so it doesn't simply lie on the face as that was cut.", "On PET-MAD 23 of 112 starts of Pt(CH3)2(CO)2* on the clean face broke up, so it may split as it lands. Its state is only the lowest that stayed whole.", "The top, with the layer, moves an atom of the slab by about 0.79 Å, so it doesn't simply lie on the face as that was cut."]}, "run_times": ["a search for a fragment's layers with the learned potential PET-MAD (116 atoms): 3,617 s on 16 vCPUs (AMD EPYC).", "anneals by molecular dynamics, and relaxations with a learned potential, and not DFT (105 atoms): 71 s on one shared H100.", "relaxations with a learned potential, and not DFT (105 atoms): 2 s on one shared H100.", "rev-vdW-DF2 relaxation of a slab in our DFT code, 5 runs (105 atoms): 130 to 270 s each on 16 vCPUs (AMD EPYC).", "rev-vdW-DF2 single point on a slab in our DFT code, with a search for lower electronic states, 4 runs (105 to 118 atoms): 48 to 709 s each on 16 vCPUs (AMD EPYC, Intel Xeon).", "a search for a fragment's poses with the learned potential PET-MAD (109 atoms): 2,418 s on 16 vCPUs (Intel Xeon).", "a search for a step's saddles with the learned potential PET-MAD, 2 runs (109 to 118 atoms): 1,715 to 3,466 s each on 16 vCPUs (AMD EPYC, Intel Xeon).", "a search for a fragment's poses among spectators with the learned potential PET-MAD (118 atoms): 1,915 s on 16 vCPUs (AMD EPYC).", "rev-vdW-DF2 search for a saddle and its ends in our DFT code, with the learned potential PET-MAD choosing the steps (118 atoms): 1,471 s on 16 vCPUs (AMD EPYC).", "r²SCAN+rVV10 single point on a slab in our DFT code, with a search for lower electronic states, 2 runs (105 to 118 atoms): 158 to 281 s each on 16 vCPUs (AMD EPYC).", "optB88-vdW single point on a slab in our DFT code, with a search for lower electronic states, 2 runs (105 to 118 atoms): 52 to 106 s each on 16 vCPUs (AMD EPYC, Intel Xeon).", "RPBE single point on a slab in our DFT code, with a search for lower electronic states, 2 runs (105 to 118 atoms): 36 to 43 s each on 16 vCPUs (AMD EPYC).", "rev-vdW-DF2 force constants of an adsorbate by finite differences in our DFT code, 3 runs (118 atoms): 907 to 1,669 s each on 16 vCPUs (AMD EPYC, Intel Xeon)."]}